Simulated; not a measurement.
{"step": "Ni(CH2CHCH2)(Cp)* → Ni(Cp)* + CH2CHCH2*", "abbreviations": {"Cp": "cyclopentadienyl, C5H5"}, "face": "NiSi(010)", "about": "Part of a network of reactions for the thermal atomic layer deposition of NiSi on itself. The slab was cut from the crystal at rev-vdW-DF2's lattice (a = 5.156, b = 3.364, c = 5.600 Å), and is 6.7 Å thick, with its lowest 40% of atoms held and Ni and Si outermost. In rev-vdW-DF2 its surface energy is 16% above that of the lowest face that was tried, (111), at chemical potentials midway between those of the film's equilibria with its two neighbouring solids. In rev-vdW-DF2's tests of this slab with Cl, CO and an adatom, a finer k-mesh than the energies' moved an energy of adsorption by up to 0.01 eV (0.9%), a wider cell (where the site was the same) by 0.05 eV (3.9%), and more held layers by 0.03 eV (2.3%), where the percentages are of those energies' mean size. Large adsorbates in the wide cell also shift the top atoms sideways, by up to 0.5 Å, which those tests don't cover. ", "method": "Plane-wave PAW DFT in our DFT code. rev-vdW-DF2 made the structures and vibrations, from starts that learned potentials proposed, and r²SCAN+rVV10, optB88-vdW and RPBE are single points on those structures. optB88-vdW is close kin to rev-vdW-DF2, so their agreement shows little, and RPBE has no dispersion, so it binds large fragments too weakly. A star marks what is adsorbed. Each fragment is alone in its cell on a clean face, where a film that grows is crowded and rough. Energies are electronic, with no zero-point energy unless they say so. The slab is Ni40Si40, with its lowest 32 atoms held, in a cell of 1.16 nm² by 25 Å, with a dipole correction. Its k-mesh is 2×2 shifted for structures and 3×3 shifted for energies, which are extrapolated from a Gaussian smearing of 0.2 eV. Each energy had a search for lower electronic states. rev-vdW-DF2's also tested for a magnet, and the other methods have spin only where it found one. Wavenumbers are with the slab held still, so by the reduced mass the stretch of a bond to one of its atoms is too low, by up to about half where that atom is much the lighter. Reactants and products are each at their lowest found, and apart, from runs that aren't among those timed here. For a metal complex that any cycle doses, a whole silane, H2, O2, O3 and N2O, that is only among the forms in which it lands from the gas. Free molecules and solids were relaxed in rev-vdW-DF2 too, in cells and meshes of their own, and each method has one cutoff for them and the slab. Atoms count as bonded within 1.22 times the sum of their covalent radii plus 0.1 Å, and hollows of different stacking aren't told apart.", "search": "The learned potential PET-MAD began 32 scans, and refined the lowest, which it also tried at 24 other places. Another learned potential climbed from 32 copies of the lowest tops. A second search began from a low pose of Ni(CH2CHCH2)(Cp)* that DFT had relaxed. DFT tried 4 of the lowest paths, and a lower one may exist. Moves between sites and conformers are taken to be faster than the step. One calculator jumped between all these structures, which is the likely cause of any warning on its trajectory's energy.", "known_errors": ["Against 15 barriers of small molecules on Ru, Rh, Ir and NiAl, derived from measurements (three are those of functionals that match molecular beams, one of them RPBE), the mean absolute error was 0.41 eV (46% of the mean size) in rev-vdW-DF2, 0.50 (55%) in r²SCAN+rVV10, 0.35 (39%) in optB88-vdW and 0.16 (18%) in RPBE. On average rev-vdW-DF2 put the 7 from the gas 0.56 eV (77%) too low, the 5 splittings on the surface 0.29 eV (31%) too low and the 3 recombinations 0.28 eV (22%) too high. In rev-vdW-DF2, 29 differences between them of over 0.2 eV (0.87 on average) were 58% off, and 86% had the right sign. So rev-vdW-DF2 missed our pass mark (0.2 eV and 25%, with differences under 50% off and 85% right in sign). RPBE met it. Trends between faces are barely tested. No measured case had a halogen, a precursor or a large ligand, or was on Mo or a silicide.", "In all 26 whole reactions that were checked against tabulated enthalpies (of metal halides, carbonyls and RuO₄), all four methods put the way from the gaseous precursor to the film too far uphill, by a mean 1.6 to 1.9 eV a molecule (47% to 57% of the mean size). Their spread doesn't show this error, and how it's shared among the steps is unknown.", "A random 162 steps were searched again on PET-MAD alone, about three times as hard and from another seed. In rev-vdW-DF2 its top was over 0.1 eV lower (about 14% of a typical barrier) in 24, and that much higher in 11. Only 10 of the lower ones were converged saddles that lead to the products, and those were at most 0.5 eV lower.", "As a test of the program alone, VASP made r²SCAN+rVV10 single points on the same structures for 1099 steps of smaller fragments without spin. Its barriers differed from our DFT code's by a mean 0.004 eV (0.6% of their mean size), and by at most 0.03."], "outcome": "The top is a saddle that was converged on DFT's forces, with a negative curvature along its mode. DFT relaxations from its two sides gave the structures before and after it. Those could stop at 0.05 eV/Å, so either may be a shelf and no true minimum.", "top_above_the_reactants_eV": {"rev-vdW-DF2": 0.01, "r²SCAN+rVV10": 0.03, "optB88-vdW": 0.02, "RPBE": 0.03, "range": "0.02 eV, of values near zero (0.02 eV without RPBE)"}, "top_above_the_free_molecule_eV": {"rev-vdW-DF2": -2.66, "r²SCAN+rVV10": -3.06, "optB88-vdW": -2.55, "RPBE": -0.59, "range": "2.47 eV, 112% of their mean size (0.51 eV without RPBE)", "signs": "agree"}, "reaction_energy_eV": {"rev-vdW-DF2": -1.55, "r²SCAN+rVV10": -1.79, "optB88-vdW": -1.48, "RPBE": -1.71, "range": "0.31 eV, 19% of their mean size (0.31 eV without RPBE)", "signs": "agree"}, "rates": {"about": "By transition-state theory, at kT/h over the highest in free energy of the top and the two sides, with no tunnelling, diffusion or count of equivalent paths. Where two fragments meet, a constant is per site, and is to be multiplied by both coverages. The adsorbate's atoms vibrate harmonically on a rigid slab, with imaginary modes and those under 50 cm⁻¹ raised to that, which understates the entropy of what is loosely bound.", "°C": [200, 300, 400], "forward": {"rev-vdW-DF2_zero_point_change_to_the_top_eV": -0.01, "rev-vdW-DF2_prefactor_over_the_top_at_300_°C_per_s": "3.1e+12", "log10_rate_constant_per_s": {"rev-vdW-DF2": [12.4, 12.5, 12.5], "r²SCAN+rVV10": [12.2, 12.3, 12.3], "optB88-vdW": [12.4, 12.4, 12.4], "RPBE": [12.3, 12.3, 12.4], "range": [0.2, 0.2, 0.2], "range_without_RPBE": [0.2, 0.2, 0.2]}}, "backward": {"rev-vdW-DF2_zero_point_change_to_the_top_eV": -0.01, "rev-vdW-DF2_prefactor_over_the_top_at_300_°C_per_s": "2.0e+13", "log10_rate_constant_per_s": {"rev-vdW-DF2": [-3.2, -0.3, 1.8], "r²SCAN+rVV10": [-6.1, -2.6, -0.2], "optB88-vdW": [-2.6, 0.3, 2.2], "RPBE": [-5.1, -1.8, 0.5], "range": [3.5, 2.9, 2.4], "range_without_RPBE": [3.5, 2.9, 2.4]}}, "from_the_gas": {"about": "Of an ideal gas that is trapped at every collision, and then either leaves or takes this step, on 15 sites a nm².", "collisions_per_site_and_s_at_10_Pa": [6300.0, 5700.0, 5300.0], "log10_chance_per_collision": {"rev-vdW-DF2": [0.0, 0.0, 0.0], "r²SCAN+rVV10": [0.0, 0.0, 0.0], "optB88-vdW": [0.0, 0.0, 0.0], "RPBE": [-0.7, -1.6, -2.3], "range": [0.7, 1.6, 2.3], "range_without_RPBE": [0.0, 0.0, 0.0]}}}, "in_rev-vdW-DF2": {"apart": {"Ni(CH2CHCH2)(Cp)*": "Ni to 1 Ni and 2 Si; C to 1 Si (×2); C to 1 Ni (×3)", "Ni(Cp)*": "Ni to 3 Ni and 3 Si; C to 1 Ni (×2); C to 1 Si", "CH2CHCH2*": "C to 1 Si (×3)"}, "along_the_path": {"before": {"eV_against_the_top_on_the_structures_mesh": -0.02, "parting_Ni1–C5_Å": 2.07, "bonded": "Ni to 1 Ni and 2 Si; C to 1 Si (×2); C to 1 Ni (×3)"}, "top": {"eV_against_the_top_on_the_structures_mesh": 0.0, "parting_Ni1–C5_Å": 2.14, "bonded": "Ni to 2 Ni and 3 Si; C to 1 Si (×2); C to 1 Ni (×3)"}, "after": {"eV_against_the_top_on_the_structures_mesh": -0.44, "parting_Ni1–C5_Å": 2.99, "bonded": "Ni to 4 Ni and 3 Si; C to 1 Si (×2); C to 1 Ni (×4)"}}, "at_the_top": {"bonds_to_the_slab_Å": {"Ni1–Si(s)": [2.22, 2.76, 2.82], "Ni1–Ni(s)": [2.35, 2.74], "C2–Si(s)": [1.93], "C7–Ni(s)": [2.2], "C10–Ni(s)": [2.15], "C12–Ni(s)": [2.24], "C14–Si(s)": [2.02]}, "own_bonds_Å": {"Ni1–C5": 2.14, "C2–C5": 1.5, "C5–C7": 1.41, "C10–C12": 1.4, "C12–C14": 1.5, "Ni1–C16": 2.02, "C14–C16": 1.5, "Ni1–C18": 2.2, "C10–C18": 1.48, "C16–C18": 1.42}, "bader_charge_e": -1.34, "bader_charges_e": {"Ni1": 0.09, "C2": -0.61, "C5": -0.09, "C7": -0.16, "C10": -0.12, "C12": -0.1, "C14": -0.5, "C16": -0.12, "C18": -0.12}, "work_function_eV": {"clean": 5.01, "with_it": 3.94}, "d_band_centre_of_the_bonded_atoms_when_clean_eV": -1.94, "largest_move_of_a_slab_atom_Å": 0.29, "wavenumbers_cm-1": "59i 77 130 146 161 178 189 206 231 251 256 295 364 392 407 524 549 601 658 698 706 734 757 762 814 822 860 888 891 904 940 957 986 996 1048 1053 1073 1136 1199 1219 1241 1309 1349 1351 1379 1414 1446 2901 2947 2980 2985 3034 3070 3077 3089 3099 3111", "structure_Å": "Ni1 0.00 0.00 1.04; C2 0.05 -2.69 1.95; H3 -0.38 -3.63 2.36; H4 1.13 -2.69 2.15; C5 -0.62 -1.46 2.49; H6 -0.16 -0.96 3.35; C7 -1.98 -1.17 2.23; H8 -2.45 -0.36 2.78; H9 -2.66 -1.98 1.94; C10 2.69 1.46 2.18; H11 3.70 1.22 2.52; C12 2.21 2.74 1.88; H13 2.78 3.66 1.99; C14 0.71 2.73 1.92; H15 0.27 3.60 2.44; C16 0.36 1.39 2.47; H17 -0.54 1.24 3.07; C18 1.54 0.59 2.50; H19 1.68 -0.34 3.04; Ni(s) 0.41 -0.94 -1.49; Si(s) 1.94 0.01 -0.04; Si(s) -0.24 2.66 0.15; Si(s) -0.35 -2.56 0.07; Ni(s) -1.98 -0.81 0.06; Ni(s) 3.27 1.82 0.14"}}, "run_times": ["a search for a fragment's poses with the learned potential PET-MAD (99 atoms): 1,119 s on 16 vCPUs (AMD EPYC).", "a search for a step's saddles with the learned potential PET-MAD, 2 runs (99 atoms): 1,943 to 2,195 s each on 16 vCPUs (AMD EPYC).", "rev-vdW-DF2 search for a saddle and its ends in our DFT code, with the learned potential PET-MAD choosing the steps, 3 runs (99 atoms): 645 to 2,931 s each on 16 vCPUs (AMD EPYC).", "rev-vdW-DF2 relaxation of a slab in our DFT code (80 atoms): 40 s on 16 vCPUs (Intel Xeon).", "rev-vdW-DF2 single point on a slab in our DFT code, with a search for lower electronic states, 3 runs (80 to 99 atoms): 38 to 545 s each on 16 vCPUs (Intel Xeon).", "r²SCAN+rVV10 single point on a slab in our DFT code, with a search for lower electronic states, 2 runs (80 to 99 atoms): 347 to 477 s each on 16 vCPUs (Intel Xeon).", "optB88-vdW single point on a slab in our DFT code, with a search for lower electronic states, 2 runs (80 to 99 atoms): 35 to 143 s each on 16 vCPUs (AMD EPYC, Intel Xeon).", "RPBE single point on a slab in our DFT code, with a search for lower electronic states, 2 runs (80 to 99 atoms): 28 to 63 s each on 16 vCPUs (AMD EPYC).", "searches for saddles and their ends with a learned potential, and not DFT (99 atoms): 30 s on one shared H100.", "rev-vdW-DF2 force constants of an adsorbate by finite differences in our DFT code, 4 runs (99 atoms): 341 to 1,247 s each on 16 vCPUs (AMD EPYC, Intel Xeon)."]}